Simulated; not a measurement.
{"formula": "Sr2Cu3O5", "space_group": "Immm", "property": "band gap", "method": {"name": "HSE06, without phonons or spin–orbit coupling", "program": "dft", "known_error": "In our tests on nine magnetic oxides of copper, HSE06's gap was always wider than the measured one, by 1.4 eV on average."}, "notes": ["Whether the gap is direct is judged in the zone of the magnetic cell, which is twice as large as the crystal's primitive cell and folds its bands.", "The remaining notes are on the crystal's structure and ground state.", "A real form can lie above another if it is made at high pressure or temperature. DFT can also misrank two forms, as r²SCAN puts rutile above anatase, and hcp Co above bcc.", "r²SCAN can choose the wrong magnetic order, or give one to a crystal that really has none."], "values": {"band_gap_eV": 2.43, "gap_type": "indirect", "least_direct_gap_eV": 2.91, "sizes_of_the_largest_moments_within_atomic_spheres_μB": {"Cu": 0.7}}, "structure": {"cell": {"a": 3.409, "b": 3.902, "c": 18.587}, "sites": [["Sr", "4i", 0, 0, 0.3941], ["Cu", "2a", 0, 0, 0], ["Cu", "4i", 0, 0, 0.2112], ["O", "2d", 0.5, 0, 0.5], ["O", "4i", 0, 0, 0.1039], ["O", "4j", 0.5, 0, 0.2823]], "relaxed_in": "r²SCAN", "starting_structure": "a calculated one from the Materials Project"}, "ground_state": {"method": "r²SCAN", "program": "dft", "energy_above_hull_meV_per_atom": 46, "band_gap_eV": 0.49, "magnetic_order": "antiferromagnetic"}, "notes_on_the_results": {"notes": ["The remaining notes are on the crystal's structure and ground state.", "Another structure of this formula, one from the Materials Project in space group Cmmm, lies 38 meV per atom below the crystal."]}, "run_times": {"this_property": ["HSE06 single point with band energies (20 atoms, 36 k-points, bands at 6 k-points, spin-polarised): 3.5 min on 16 vCPUs (AMD EPYC)."]}}